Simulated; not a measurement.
{"formula": "Ba2PoF8", "space_group": "Imm2", "property": "refractive index and optical absorption", "method": {"name": "r²SCAN by independent particles, moved to HSE06's gap, without excitons, local fields, phonons or spin–orbit coupling", "program": "dft", "known_error": "In our tests on 54 crystals with direct gaps over 1.2 eV, it missed the refractive index measured below the gap by 3% on average, while Abbe numbers were about a quarter too high, and absorption near the edge was often only half the measured."}, "notes": ["If p, d or f levels of Po form a band edge, spin–orbit coupling mixes them, which can brighten a weak or forbidden transition, though not one that parity forbids.", "The onsets share the error of HSE06's gap. We have no test against measurement on compounds of Po or At, and in our tests on 56 of Tl, Pb or Bi, HSE06 without spin–orbit coupling missed the measured gap by 0.5 eV on average, and was usually too wide.", "Coordinates of k are in the reciprocal axes of the conventional cell.", "The remaining notes are on the crystal's structure and ground state.", "Nearly all the compounds of Po from which the hull is built are copies of like elements' compounds, so a missing competing phase is likelier than usual.", "Without spin–orbit coupling, the gap in r²SCAN of a compound of Pb, Bi or Po can be far wider than the real one, as it is in PbTe and Bi₂Te₃.", "With spin–orbit coupling a gap in r²SCAN is usually too narrow, so it needn't be nearer the real one than the gap without."], "caution": "Some of these results are doubtful; see the notes after them.", "values": {"refractive_index_at_long_wavelengths": 1.68, "electronic_permittivity": 2.82, "refractive_index_at_589_nm": 1.7, "refractive_index_at_589_nm_by_polarisation": {"along a": 1.7, "along b": 1.72, "along c": 1.66}, "birefringence_at_long_wavelengths": 0.061, "birefringence_at_589_nm": 0.064, "abbe_number": 54, "onset_of_direct_absorption_at_1_per_μm_eV": 6.61, "onset_above_band_gap_eV": 0.23, "onset_of_direct_absorption_at_10_per_μm_eV": 6.63, "direct_absorption_at_589_nm_per_μm": 0, "efficiency_of_an_ideal_solar_cell_0.5_μm_thick_by_direct_absorption_percent": 0.0}, "structure": {"cell": {"a": 5.985, "b": 12.101, "c": 4.611}, "sites": [["Ba", "4d", 0, 0.316, 0], ["Po", "2a", 0, 0, 0.1851], ["F", "4c", 0.2652, 0, 0.4885], ["F", "4d", 0, 0.165, 0.4391], ["F", "8e", 0.2487, 0.1259, 0.993]], "relaxed_in": "r²SCAN", "starting_structure": "a guess, made by putting other elements into another crystal's structure, with its cell estimated from like compounds, by learned potentials and a fit to DFT's volumes"}, "ground_state": {"method": "r²SCAN", "program": "dft", "energy_above_hull_meV_per_atom": 5, "magnetic_order": "none"}, "notes_on_the_results": {"notes": ["Every transition is moved up by 1.01 eV, which makes the least direct gap 6.61 eV, as in HSE06. The band gap in HSE06 is 6.38 eV, and without phonons nothing is absorbed between the two.", "The transition across r²SCAN's least direct gap, at a point near k = (0, 1, 0.34), is weak: its Kane energy 2|p|²/m is 0.82 eV, as a mean over polarisations (0.00 along a, 0.00 along b and 2.5 along c). The first transition at that point whose mean Kane energy is 1 eV or more lies 1.38 eV higher. But absorption is strong just above that gap, so the transition across the least direct gap doesn't describe the edge.", "The polarisations' onsets lie close together: their spread, from where one reaches 1 per μm to where all do, is 0.07 eV.", "Up to 14 eV, the mean ε₂, smoothed by 0.1 eV, has 5 peaks, of which the lowest in energy and the most prominent are 1.5 at 6.8 eV, 4.4 at 8.0 eV, 2.8 at 9.7 eV and 2.3 at 13.1 eV.", "Spin–orbit coupling, which is left out, narrows the least direct gap by 1.37 eV, and may move the onsets by as much.", "The remaining notes are on the crystal's structure and ground state.", "The crystal's relaxation began in space group Cm with 11 atoms in the primitive cell, and ended within 0.03 Å of the higher symmetry of space group Imm2."]}, "run_times": {"this_property": ["HSE06 single point with band energies (11 atoms, 32 k-points, bands at 6 k-points): 22 s on 16 vCPUs (Intel Xeon).", "r²SCAN single point with independent-particle optics, 2 runs (11 atoms, 96 k-points): 26 s (1 k-point for the optics, 35 empty bands) and 8.4 min (48 empty bands, k·p interpolation between the k-points) on 4 vCPUs (Intel Xeon).", "Together these used 41 vCPU-minutes."]}}